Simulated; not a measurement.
{"formula": "Na3SbO3", "space_group": "I-43m", "property": "Pockels effect", "method": {"name": "r²SCAN perturbation theory for χ⁽²⁾, the Raman tensors, the Born charges and the vibrations at Γ, in a clamped cell at 0 K and at low optical frequency", "program": "The DFT code, with our own scripts for combining those by Veithen, Gonze and Ghosez's formula", "known_error": "In our tests on ten bulk crystals with gaps over 1.5 eV in r²SCAN, a main entry was typically 16% from the measured one and 0.6 to 1.3 times it, but three or four times off against films of AlN and GaN, and other entries were rougher."}, "notes": ["r is in Voigt's notation, with x, y and z along a, b and c. Symmetry gives the entries that aren't listed, and all change sign in the inverted crystal.", "Each largest value is over all polarisations of the light and directions of the field. The field's sense, which isn't given, is the one that makes r positive, and its parts' signs follow that.", "A field E changes the refractive index n by −n³rE/2.", "A direction in square brackets is a lattice vector's.", "The values leave out spin–orbit coupling.", "The remaining notes are on the crystal's structure and ground state.", "The gap in r²SCAN is typically 20 to 30% too narrow, by our tests."], "values": {"largest_r_pm_per_V": 0.46, "largest_n3r_pm_per_V": 2.65, "largest_n3r_over_the_permittivity_along_the_field_pm_per_V": 0.41, "of_the_largest_r": {"light_polarised": "along [111]", "field": "along [111]", "electrons_part_pm_per_V": 0.11, "ions_part_pm_per_V": 0.34, "clamped_permittivity_along_the_field": 6.5, "vibrations_that_give_most": [{"frequency_cm-1": 190, "part_pm_per_V": 0.23, "kinetic_energy": "91% on Na"}, {"frequency_cm-1": 332, "part_pm_per_V": -0.17, "kinetic_energy": "87% on O"}, {"frequency_cm-1": 150, "part_pm_per_V": 0.17, "kinetic_energy": "69% on Na, 19% on Sb and 12% on O"}]}, "r_pm_per_V": {"r41": 0.4}, "electrons_parts_pm_per_V": {"r41": 0.1}, "ions_parts_pm_per_V": {"r41": 0.3}, "refractive_index": 1.796}, "structure": {"cell": {"a": 9.465}, "sites": [["Na", "24g", 0.1216, 0.1216, 0.3972], ["Sb", "8c", 0.3547, 0.3547, 0.3547], ["O", "24g", 0.1304, 0.1304, 0.6486]], "relaxed_in": "r²SCAN", "starting_structure": "a calculated one from the Materials Project"}, "ground_state": {"method": "r²SCAN", "program": "dft", "energy_above_hull_meV_per_atom": 0, "magnetic_order": "none"}, "notes_on_the_results": {"notes": ["The electrons' response keeps r²SCAN's own gap, which is about 3.4 eV on its k-mesh, though a mesh can miss the band edges. The cell is clamped, as above its acoustic resonances, so the part that a piezoelectric strain adds is left out.", "The product n³r is largest for about the same light and field as r.", "The ratio of n³r to the clamped permittivity along the field is largest for about the same light and field as r."]}, "run_times": {"this_property": ["r²SCAN DFPT Raman tensors and χ⁽²⁾ with their ground state (28 atoms, 2×2×2 k-mesh, 3×3×3 k-mesh for the density and further k-points of its own for the field's response): 1.7 min on 16 vCPUs (AMD EPYC).", "r²SCAN DFPT Γ-point phonons, permittivity and Born charges with their ground state (28 atoms, 3×3×3 k-mesh, further k-points of its own for the field's response): 50 s on 16 vCPUs (AMD EPYC).", "Together these used 41 vCPU-minutes."]}}